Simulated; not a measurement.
{"fragment": "Ta(HCl)(NH2)", "formula": "TaH3NCl", "face": "ε-TaN(10-11)", "about": "Part of a network of reactions for the thermal atomic layer deposition of TaN on itself. The slab was cut from the crystal at rev-vdW-DF2's lattice (a = 5.210, c = 2.913 Å), and is 9.2 Å thick, with its lowest 58% of atoms held and N outermost. In rev-vdW-DF2 it had the lowest surface energy of 12 endings with the film's own formula, of 4 low-index faces that aren't polar, each in its smallest cell. In rev-vdW-DF2's tests of this slab with Cl, CO and an adatom, a finer k-mesh than the energies' moved an energy of adsorption by up to 0.02 eV (0.7%), a wider cell (where the site was the same) by 0.006 eV (0.3%), and more held layers by 0.03 eV (1.1%), where the percentages are of those energies' mean size. Vibrations are taken on a rigid slab, so by the reduced mass the stretch of a bond to one of its N, other than H's, can be a quarter or more too low. The film is taken to be this form of the crystal, though it may grow in another, or be amorphous.", "method": "Plane-wave PAW DFT. rev-vdW-DF2 made the structures and vibrations, from starts that learned potentials proposed, and r²SCAN+rVV10, optB88-vdW and RPBE are single points on those structures. optB88-vdW is close kin to rev-vdW-DF2, so their agreement shows little, and RPBE has no dispersion, so it binds large fragments too weakly. A star marks what is adsorbed. Each fragment is alone in its cell on a clean face, where a film that grows is crowded and rough. Energies are electronic, with no zero-point energy unless they say so. The slab is Ta48N48, with its lowest 56 atoms held, in a cell of 1.12 nm² by 27.5 Å, with a dipole correction. Its k-mesh is 2×2 shifted for structures and 3×3 shifted for energies, which are extrapolated from a Gaussian smearing of 0.2 eV. Each energy had a search for lower electronic states. rev-vdW-DF2's also tested for a magnet, and the other methods have spin only where it found one. Free molecules and solids were relaxed in rev-vdW-DF2 too, in cells and meshes of their own, and each method has one cutoff for them and the slab. Atoms count as bonded within 1.22 times the sum of their covalent radii plus 0.1 Å, and hollows of different stacking aren't told apart. Wavenumbers are with the slab held still, so by the reduced mass the stretch of a bond to one of its atoms is too low, by up to about half where that atom is much the lighter.", "search": "The learned potential PET-MAD relaxed 112 starts, which were made by docking it at random sites. It then tried 64 changes to the lowest. Another learned potential relaxed 144 more starts. DFT relaxed 6 of the proposed structures. Its state came from none of those searches' starts, but from a second search or a saddle's descent.", "known_errors": ["Against 9 binding energies of H, O and small molecules on Ru, Rh and Ir, derived from measurements, the mean absolute error was 0.33 eV (29% of the mean size) in rev-vdW-DF2, 0.49 (43%) in r²SCAN+rVV10, 0.33 (29%) in optB88-vdW and 0.29 (25%) in RPBE. In rev-vdW-DF2, all of them were too strong. RPBE's error is mostly that of NH₃ and two alkanes, which it binds too weakly or not at all. In rev-vdW-DF2, 7 differences between them of over 0.2 eV (0.61 on average) were 25% off, and 100% had the right sign. So rev-vdW-DF2 missed our pass mark (0.2 eV and 25%, with differences under 50% off and 85% right in sign). Trends between faces are barely tested. No measured case had a halogen, a precursor or a large ligand, or was on Mo or a compound.", "In all 26 whole reactions that were checked against tabulated enthalpies (of metal halides, carbonyls and RuO₄), all four methods put the way from the gaseous precursor to the film too far uphill, by a mean 1.6 to 1.9 eV a molecule (47% to 57% of the mean size). Their spread doesn't show this error, and how it's shared among the steps is unknown.", "A random 75 early fragments were searched again, about three times as hard and from another seed. In rev-vdW-DF2 that found a state over 0.1 eV lower (3% of a mean formation energy) in 6 of them, by at most 0.8 eV. The larger ones among them had had about 50 to 65 starts on PET-MAD, where later ones have 112."], "first_starts_that_became_something_else_on_PET-MAD": {"Ta(NH2)Cl* + H*": 69, "Ta(NH3)Cl*": 17, "TaH(NH2)Cl*": 13, "TaCl* + NH2* + H*": 3, "others": 3}, "formation_energy_eV": {"reaction": "Ta(solid) + HCl(g) + NH3(g) → Ta(HCl)(NH2)* + 0.5 H2(g)", "rev-vdW-DF2": -1.13, "r²SCAN+rVV10": -1.22, "optB88-vdW": -1.24, "RPBE": -0.23, "range": "1.01 eV, 106% of their mean size (0.11 eV without RPBE)", "signs": "agree"}, "in_rev-vdW-DF2": {"bonded": "Ta to 2 N and 4 Ta; N to 1 Ta", "bonds_to_the_slab_Å": {"Ta1–N(s)": [2.0, 2.08], "Ta1–Ta(s)": [2.82, 2.83, 3.15, 3.17], "N4–Ta(s)": [2.41]}, "own_bonds_Å": {"Ta1–Cl2": 2.6, "Cl2–H3": 1.33, "Ta1–N4": 2.09, "N4–H5": 1.02, "N4–H6": 1.02}, "bader_charge_e": 0.71, "bader_charges_e": {"Ta1": 1.36, "Cl2": -0.32, "H3": 0.24, "N4": -1.3, "H5": 0.36, "H6": 0.37}, "work_function_eV": {"clean": 4.28, "with_it": 3.21}, "d_band_centre_of_the_bonded_atoms_when_clean_eV": 0.95, "largest_move_of_a_slab_atom_Å": 0.2, "wavenumbers_cm-1": "37 45 98 136 164 183 191 204 260 495 521 568 653 695 1479 2330 3347 3430", "poses_and_their_eV_above_it_on_the_structures_mesh": [["Ta to 2 N and 4 Ta; N to 1 Ta", 0.0], ["Ta to 2 N and 4 Ta; N to 1 Ta", 0.1], ["Ta to 1 N and 4 Ta; Cl to 1 Ta; N to 1 Ta", 0.35], ["Ta to 1 N and 4 Ta; N to 1 Ta", 0.35]], "structure_Å": "Ta1 0.00 0.00 0.94; Cl2 0.79 -1.42 2.97; H3 -0.05 -1.36 4.00; N4 0.26 1.98 1.58; H5 1.16 2.29 1.97; H6 -0.49 2.57 1.94; Ta(s) -1.73 0.08 -1.28; Ta(s) 0.26 -2.60 -0.87; Ta(s) 0.26 2.66 -0.73; N(s) 0.33 0.59 -0.94; Ta(s) 2.43 -0.05 -0.50; N(s) -1.22 -1.50 0.17"}, "doubts": ["Some of these results are doubtful; see the notes after them."], "notes_on_the_results": {"doubts": ["In DFT 1 of its 6 starts didn't stay whole, and the lowest of those became Ta(NH2)Cl* + H*, so this minimum may be a high and short-lived one, whose energy is no guide to how strongly the face binds it."]}, "run_times": ["a search for a fragment's poses with the learned potential PET-MAD (102 atoms): 1,003 s on 16 vCPUs (Intel Xeon).", "relaxations with a learned potential, and not DFT (102 atoms): 36 s on one shared H100.", "rev-vdW-DF2 relaxation of a slab, 7 runs (96 to 102 atoms): 72 to 1,617 s each on 16 vCPUs (AMD EPYC, Intel Xeon).", "rev-vdW-DF2 single point on a slab, with a search for lower electronic states, 3 runs (96 to 102 atoms): 88 to 1,273 s each on 16 vCPUs (AMD EPYC, Intel Xeon).", "r²SCAN+rVV10 single point on a slab, with a search for lower electronic states, 2 runs (96 to 102 atoms): 280 to 807 s each on 16 vCPUs (AMD EPYC, Intel Xeon).", "optB88-vdW single point on a slab, with a search for lower electronic states, 2 runs (96 to 102 atoms): 109 to 127 s each on 16 vCPUs (AMD EPYC, Intel Xeon).", "RPBE single point on a slab, with a search for lower electronic states, 2 runs (96 to 102 atoms): 74 to 103 s each on 16 vCPUs (AMD EPYC, Intel Xeon).", "rev-vdW-DF2 force constants of an adsorbate by finite differences in the DFT code (102 atoms): 1,078 s on 16 vCPUs (AMD EPYC)."]}